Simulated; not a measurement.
{"formula": "Li2CdGeS4", "space_group": "Pmn2_1", "property": "relaxed structure and ground state", "method": {"name": "BLYP", "program": "dft", "in_general": "The crystal is relaxed with density functional theory in a plane-wave PAW code, using BLYP, a GGA functional, with spin. DFT starts from a learned potential's guess (PET-MAD or PET-OMat) where that lies near the starting structure, and from the starting structure too where the guess goes far. A few collinear magnetic orders are tried wherever a moment survives, and the relaxation keeps the starting symmetry unless such an order lowers it. All this is at 0 K, for perfectly ordered crystals, without zero-point energy, spin–orbit coupling, a Hubbard U or long-range dispersion forces."}, "values": {"volume_Å3_per_atom": 22.89, "density_g_per_cm3": 2.97, "formation_energy_eV_per_atom": -0.937, "band_gap_eV": 2.0, "least_direct_gap_eV": 2.0, "magnetic_order": "none"}, "structure": {"cell": {"a": 7.98, "b": 6.994, "c": 6.563}, "sites": [["Li", "4b", 0.2471, 0.1724, 0], ["Cd", "2a", 0, 0.3498, 0.499], ["Ge", "2a", 0, 0.674, 1.0009], ["S", "2a", 0, 0.3635, 0.8981], ["S", "2a", 0, 0.6924, 0.3475], ["S", "4b", 0.2285, 0.8331, 0.8793]], "relaxed_in": "BLYP", "starting_structure": "a measured one from the Crystallography Open Database", "before_relaxation": {"space_group": "Pmn2_1", "cell": {"a": 7.737, "b": 6.85, "c": 6.369}, "sites": [["Li", "4b", 0.2454, 0.1689, 0], ["Cd", "2a", 0, 0.3525, 0.4947], ["Ge", "2a", 0, 0.6739, 0.9981], ["S", "2a", 0, 0.3659, 0.8947], ["S", "2a", 0, 0.6928, 0.3441], ["S", "4b", 0.2293, 0.8313, 0.8768]]}}, "measured": ["Measured at an unlisted temperature: a = 7.737 Å, b = 6.850 Å and c = 6.369 Å (Lekse et al., Inorganic Chemistry, 2009; COD 4302973). The relaxed volume is 8.5% larger. In the measured cell, the relaxed fractional coordinates put every atom within 0.04 Å of its measured place."], "notes_on_the_results": {"notes": ["Relaxed Li₂CdGeS₄: space group Pmn2_1, 16 atoms in the primitive cell, 22.89 Å³ per atom, 2.97 g/cm³", "Neighbours: Li has 4 S at 2.44 to 2.51 Å [LiS₄ tetrahedron]. Cd has 4 S (1 at 2.59, 1 at 2.62 and 2 at 2.64 Å) [CdS₄ tetrahedron]. Ge has 4 S (1 at 2.27 and 3 at 2.28 Å) [GeS₄ tetrahedron]. S1 has 1 Ge at 2.27 Å, 2 Li at 2.47 Å and 1 Cd at 2.62 Å. S2 has 1 Ge at 2.28 Å, 2 Li at 2.44 Å and 1 Cd at 2.59 Å. S3 has 1 Ge at 2.28 Å, 2 Li at 2.50 and 2.51 Å and 1 Cd at 2.64 Å. The shortest Li–Cd distance is 3.90 Å, Li–Li 3.94 Å, Cd–Ge 3.98 Å and Li–Ge 3.99 Å.", "Formation energy: −0.937 eV per atom, from bcc Li (space group Im-3m), hcp Cd (space group P6_3/mmc), Ge (space group Fd-3m) and orthorhombic S₈ (space group Fddd).", "Magnetism: no moments survive from a start with parallel spins.", "Band gap (BLYP): 2.00 eV, direct, at Γ."]}, "run_times": {"this_calculation": ["BLYP single point, 2 runs (16 atoms): 31 s (36 k-points, spin-polarised) and 39 s (120 k-points) on 4 vCPUs (Intel Xeon).", "BLYP relaxation (16 atoms, 36 k-points, 6 steps): 34 s on 4 vCPUs (Intel Xeon).", "BLYP single point with band energies (16 atoms, 36 k-points, bands at 72 k-points): 7 s on 16 vCPUs (AMD EPYC).", "BLYP single point with band energies (16 atoms, 36 k-points, bands at 10 k-points): 23 s on 4 vCPUs (Intel Xeon).", "Together these used 10 vCPU-minutes."]}}